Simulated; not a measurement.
{"formula": "Ra(H2PO2)2", "space_group": "Ccce", "property": "spin–orbit splittings at the band edges", "method": {"name": "r²SCAN with spin–orbit coupling", "program": "dft", "known_error": "In our tests on 11 semiconductors with no atom heavier than tellurium, r²SCAN's split-off energies were typically 5% under the measured ones (in Carrier and Wei, arXiv:cond-mat/0403409), while its gaps are usually too narrow, and its spin splittings have had only one test against measurement (Sakano et al., arXiv:1205.3005)."}, "notes": ["The bands, and so the gap, were made self-consistent with spin–orbit coupling, with no atom moved.", "The crystal has an inversion, which with time reversal keeps every level twofold, so no band's spins are split.", "Coordinates of k are in the reciprocal axes of the conventional cell.", "The remaining notes are on the crystal's structure and ground state.", "Nearly all the compounds of Ra from which the hull is built are copies of like elements' compounds, so a missing competing phase is likelier than usual.", "The gap in r²SCAN+rVV10 is typically 20 to 30% too narrow, by our tests."], "values": {"r²SCAN_gap_without_the_coupling_eV": 5.24, "r²SCAN_gap_with_the_coupling_eV": 5.22, "valence_top_at": "near k = (0, 0, 0.16)", "conduction_bottom_at": "zone-boundary point k = (0, 1, 0)", "valence_spin_splitting_meV": 0, "valence_spin_splitting_coefficient_α_eV_Å": 0, "conduction_spin_splitting_meV": 0, "conduction_spin_splitting_coefficient_α_eV_Å": 0}, "structure": {"origin_choice": 2, "cell": {"a": 6.426, "b": 14.903, "c": 6.264}, "sites": [["Ra", "4a", 0, 0.25, 0.25], ["H", "16i", 0.1171, 0.0388, 0.6213], ["P", "8f", 0, 0.5978, 0.25], ["O", "16i", 0.147, 0.1503, 0.8919]], "relaxed_in": "r²SCAN+rVV10", "starting_structure": "a guess, made by putting other elements into another crystal's structure, with its cell estimated from like compounds, by learned potentials and a fit to DFT's volumes"}, "ground_state": {"method": "r²SCAN+rVV10", "program": "dft", "energy_above_hull_meV_per_atom": 59, "magnetic_order": "none"}, "notes_on_the_results": {"notes": ["Without the coupling, neither edge is a threefold level that lies clear of the other bands, so no split-off energy is given."]}, "run_times": {"this_property": ["r²SCAN single point, 2 runs (22 atoms): 15 s (36 k-points) and 37 s (144 k-points) on 4 vCPUs (Intel Xeon).", "r²SCAN single point with band energies (22 atoms, 36 k-points, bands at 63 k-points): 6 s on 16 vCPUs (AMD EPYC).", "r²SCAN single point with band energies (22 atoms, 36 k-points, bands at 11 k-points): 25 s on 4 vCPUs (Intel Xeon).", "r²SCAN+SOC single point with band energies (22 atoms, 36 k-points, with a search for the band edges over many further k-points): 3.4 min on 16 vCPUs (Intel Xeon).", "Together these used 60 vCPU-minutes."]}}